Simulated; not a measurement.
{"title": "HCl breaking the Ge–Ge back bond of (*Ge)₂GeBr₂, on Ge(111), with one Br on each top Ge atom (after 1 Br₂)", "sort": "cleavage of a back bond", "process": "chemical etching, by neutral molecules or atoms in a vacuum, with no ions, light or solvent", "equation": "(*Ge)₂GeBr₂ + HCl(g) → (*Ge)GeBr₂Cl + *GeH", "notation": "A star marks an atom that is bound to the rest of the solid, a dot a dangling bond, and (g) one molecule or atom in the gas.", "surface": "Ge(111), with one Br on each top Ge atom. It was made from the H-ended face, with Br in place of each H. The surface had already been through (*Ge)₃GeBr + Br₂(g) → (*Ge)₂GeBr₂ + *GeBr. Each earlier step gave the lowest such product that a search found, whatever its barrier. A freer search of one of those steps ended with another bond broken, and the search for this step didn't start from that form, whatever its energy. Br74 also leans on Ge37, at 2.7 Å, which the site's formula leaves out. Br74 also leans on Ge40, at 2.7 Å, which the site's formula leaves out.", "molecules": ["HCl, hydrogen chloride"], "series": [{"series": "A molecule breaks one of a surface atom's bonds (the proton's relay: none; the surface: Ge(111), with one Br on each top Ge atom; the site: 1; the bond: to *Ge (a back bond); the atom's end groups: Br₂; the atom's bonds to the solid: 2; the earlier steps: 1 × Br₂)", "what_changes": "the etchant", "here": "HCl"}, {"series": "A molecule breaks one of a surface atom's bonds (the etchant: HCl; the proton's relay: none; the atom's end groups: Br₂; the atom's bonds to the solid: 2; the earlier steps: 1 × Br₂; the kind of bond: one to the solid)", "what_changes": "the surface and its site", "here": "Ge(111), with one Br on each top Ge atom; site 1; (*Ge)₂GeBr₂; bond to *Ge (a back bond)"}, {"series": "A molecule breaks one of a surface atom's bonds (the etchant: HCl; the proton's relay: none; the surface: Ge(111), with one Br on each top Ge atom; the site: 1; the atom's end groups at first: Br; the kind of bond: one to the solid; the earlier steps' gas: Br₂)", "what_changes": "the number of earlier steps on that atom", "here": "1, (*Ge)₂GeBr₂, bond to *Ge (a back bond)"}], "method": {"slab": "The slab was cut from the bulk crystal, with 3 bilayers and an H-capped back. The lowest bilayer and its H are held. For this record DFT relaxed all but the 27 held atoms of the slab's 74 (Ge₅₄H₉Br₁₁), in a periodic cell of 12.00 by 12.00 Å at 120° (1.25 nm²) that is 30 Å high.", "dft": "Plane-wave PAW DFT, with a cutoff of 510 eV (around which the plane waves fade out), a 2×2 mesh of k-points shifted from Γ by 0.5 and 0.5 of a step, Gaussian smearing of 0.01 eV and a dipole correction. Each gas is one molecule in a box, at the same cutoff. Structures were converged on r²SCAN+rVV10's own forces, to 0.03 eV/Å unless a doubt says otherwise, by our optimiser, in which a learned potential only chooses the next point. Each energy is then a single point with a search for lower electronic states, magnetic ones included. The values in HSE06-D3(BJ), rev-vdW-DF2 and RPBE are such single points on r²SCAN+rVV10's structures, and not those methods' own minima or saddles. RPBE has no dispersion term, so can put a state that dispersion binds, as it does a large adsorbed molecule, far too high.", "search": "Paths were searched with the potential PET-MAD (PET-MAD-S 1.6, learned from r²SCAN without spin), with D3(BJ) added. From 2 choices of reacting atoms it relaxed 150 poses with the bonds half made, tried to climb from 26 of them to saddles, and drove the bonds from 26 other starts, and found 4 paths, repeats included. 4 of the lowest paths were then tried in DFT. The record gives one that runs downhill from the gas if there is one, and otherwise the lowest, preferring those without side reactions. Each saddle has a negative curvature in DFT, and was followed down on both sides. A lower path, or another reaction altogether, may exist. Any barrier between the gas and the path's start wasn't searched for in DFT. Beside those counts, a second search from 40 new starts, with another learned potential, offered DFT no further path. The lowest product was also sought by a second search, from new starts.", "zero_point_terms": "They are harmonic, from the vibrations of 11 atoms at and around the reacting bonds, with all the others held.", "warnings": "The optimiser's points go through the program's interface for dynamics, which can warn of a trajectory's energy whenever the search jumps to an unrelated structure. A real change of electronic state at a given structure shows against its single point, and is then listed as a doubt."}, "known_errors": ["Where 17 saddles from the same search were set against experiments, mostly for small molecules on silicon and metals, r²SCAN+rVV10's energy from the gas was off by 0.38 eV on average (70% of their mean size), and too low in 16. Against seven measured activation energies of eliminations from silanes, halodisilanes and germanes in the gas, r²SCAN+rVV10 with zero-point terms was off by 0.18 eV on average (8%), and missed our mark on the changes between like reactions (0.28 eV off, or about 100% of their mean size). On those molecules ωB97M-V (7%) and CCSD(T) (5%) met our marks. The highest step of one atom's removal didn't predict the measured activation energies of eight whole etches of Si and SiO₂, and missed our mark. Three of those, all by halogens or their atoms, had a stage for which no path to a stable product was found, and the other five were off by 0.8 eV on average (about 80%).", "In a random 44 steps with a whole barrier, a harder search from another seed moved that by a mean 0.04 eV (3%), and lowered no highest saddle by over 0.05 eV, but in two it found only a barrier 0.3 or 0.5 eV (5 or 48%) higher. Of eight with a partial or stray path, it lowered one by 1.05 eV (75% of those barriers' mean). Of 11 with no barrier, it gave a saddle in one. ", "Energies are electronic ones, extrapolated to no smearing, with no zero-point, thermal or entropy terms and no spin–orbit coupling. They hold for this slab and coverage, and the slab's size wasn't varied for this case.", "A surface that earlier steps prepared may not be in its lowest form. "], "doubts": ["Some of these results are doubtful; see the notes after them."], "reacting_bonds": {"mechanism_searched": "The reacting Ge atom gains Cl, and the Ge atom from which it parts gains H.", "site_and_mechanism": "directly", "bonds_to_form": ["Ge46–Cl75", "Ge37–H76"], "bonds_to_break": ["Cl75–H76", "Ge46–Ge37"]}, "outcome": "One saddle was found on the path.", "values": [{"quantity": "barrier, for a later part of the step, with further reactions", "definition": "The energy of the saddle less that of the path's start. It isn't that of the equation as written, since other bonds have changed too (in the saddle, Ge40–Ge46 parted or parting; in the path's start, Ge40–Ge46 parted).", "eV": {"r²SCAN+rVV10": 1.0, "HSE06-D3(BJ)": 1.08, "rev-vdW-DF2": 1.17, "RPBE": 1.53}, "agreement": "The slab's 3 methods with dispersion span 0.17 eV, or 17% of r²SCAN+rVV10's value.", "zero_point_term_to_add_eV": {"r²SCAN+rVV10": -0.06}}, {"quantity": "saddle's energy from the gas, for a later part of the step, with further reactions", "definition": "The energy of the saddle less that of the reactants apart. It's negative where the saddle lies below the gas's level. It isn't that of the equation as written, since other bonds have changed too (in the saddle, Ge40–Ge46 parted or parting).", "eV": {"r²SCAN+rVV10": -0.84, "HSE06-D3(BJ)": -0.56, "rev-vdW-DF2": -0.79, "RPBE": -1.14}, "agreement": "The slab's 3 methods with dispersion agree on the sign, and span 0.28 eV, or 33% of r²SCAN+rVV10's value. RPBE, without dispersion, has the same sign as r²SCAN+rVV10.", "zero_point_term_to_add_eV": {"r²SCAN+rVV10": -0.04}}, {"quantity": "reverse barrier, for a part of the step, with further reactions", "definition": "The energy of the saddle less that of the path's end. It isn't that of the equation as written, since other bonds have changed too (in the saddle, Ge40–Ge46 parted or parting; in the path's end, Ge40–Ge46 parted).", "eV": {"r²SCAN+rVV10": 0.86, "HSE06-D3(BJ)": 0.84, "rev-vdW-DF2": 0.61, "RPBE": 1.1}, "agreement": "The slab's 3 methods with dispersion span 0.25 eV, or 29% of r²SCAN+rVV10's value.", "zero_point_term_to_add_eV": {"r²SCAN+rVV10": -0.07}}, {"quantity": "reaction energy, with further reactions", "definition": "The energy of the path's end less that of the reactants apart. It's negative where the step releases energy. The product is the minimum in which this path ends, and may not be the lowest. It isn't that of the equation as written, since other bonds have changed too (in the path's end, Ge40–Ge46 parted).", "eV": {"r²SCAN+rVV10": -1.7, "HSE06-D3(BJ)": -1.39, "rev-vdW-DF2": -1.4, "RPBE": -2.24}, "agreement": "The slab's 3 methods with dispersion agree on the sign, and span 0.31 eV, or 18% of r²SCAN+rVV10's value. RPBE, without dispersion, has the same sign as r²SCAN+rVV10.", "zero_point_term_to_add_eV": {"r²SCAN+rVV10": 0.03}}], "notes": ["No rate is given, since the barrier or the vibrations that were calculated don't support one.", "HSE06-D3(BJ)'s values are less sure, since the program warned of the surface before the step (dispersion reference change)."], "states": {"about": "All of these are r²SCAN+rVV10's, unless a key names another method. An atom's number is its place in the cell, and a bonded neighbour is any atom within about 1.3 times the sum of the covalent radii, which at a saddle can be a mere contact. Energies count from the surface before the step, with any arriving gas far away. An imaginary wavenumber is from DFT's curvature along a direction that the optimiser's model gave, so its size is a lower limit. Stiff vibrations are the harmonic ones above 1300 cm⁻¹, of the atoms around the reacting bonds alone. Bader's charges are left out where their basins were doubtful, and on a slab with covalent bonds between like atoms, where their signs can mislead. Löwdin's are on another scale, and are too positive by the electrons that their orbitals miss, as their mean shows. Atoms' moments are Hirshfeld's. A slab's gap and edges are those of the whole thin slab at its k-points, surface states and underside included, so they aren't the material's own. Those points omit Γ, so they can overstate even the slab's gap, and serve only to compare states. Where a molecule has no bound empty level, its LUMO is a state of its box. The dipole is the whole cell's, and is positive where its positive end is on top.", "in_order": [{"state": "the surface before the step", "is": "a minimum", "lengths_Å": {"Ge46–Ge37": 2.89}, "bonded_neighbours_Å": {"Ge37": "Ge47 2.40, Ge52 2.44, Ge28 2.59, Ge46 2.89, Br74 2.73", "Ge46": "Br73 2.35, Br64 2.39, Ge37 2.89, Ge40 2.89"}, "loewdin_charges_e": {"Ge37": 0.03, "Ge46": 0.34, "mean of all atoms": 0.03}, "gap_eV": {"r²SCAN+rVV10": 0.82, "HSE06-D3(BJ)": 1.06}, "band_edges_from_the_vacuum_eV": {"r²SCAN+rVV10": {"highest_filled": -5.96, "lowest_empty": -5.15}, "HSE06-D3(BJ)": {"highest_filled": -6.11, "lowest_empty": -5.04}}, "dipole_e_Å": -0.96}, {"state": "the arriving gas", "is": "a molecule of HCl", "lengths_Å": {"Cl75–H76": 1.28}, "stiff_vibrations_per_cm": [2972], "bonded_neighbours_Å": {"Cl75": "H76 1.28", "H76": "Cl75 1.28"}, "loewdin_charges_e": {"Cl75": -0.19, "H76": 0.28, "mean of all atoms": 0.05}, "homo_lumo_gap_eV": {"r²SCAN+rVV10": 7.77, "HSE06-D3(BJ)": 8.29}}, {"state": "the path's start", "is": "a minimum", "energy_eV": -1.84, "lengths_Å": {"Ge46–Cl75": 2.86, "Ge37–H76": 4.09, "Cl75–H76": 1.31, "Ge46–Ge37": 7.18}, "stiff_vibrations_per_cm": [2500], "bonded_neighbours_Å": {"Ge37": "Ge28 2.44, Ge52 2.44, Ge47 2.44", "Ge46": "Br64 2.37, Br73 2.37", "Cl75": "H76 1.31", "H76": "Cl75 1.31"}, "loewdin_charges_e": {"Ge37": -0.17, "Ge46": 0.45, "Cl75": -0.1, "H76": 0.24, "mean of all atoms": 0.03}, "gap_eV": {"r²SCAN+rVV10": 0.73, "HSE06-D3(BJ)": 1.04}, "dipole_e_Å": -0.94, "other_bonds_since_the_reactants": "Ge40–Ge46 parted"}, {"state": "the saddle", "is": "a saddle", "energy_eV": -0.84, "lengths_Å": {"Ge46–Cl75": 2.48, "Ge37–H76": 1.69, "Cl75–H76": 1.77, "Ge46–Ge37": 5.7}, "angles_deg": {"H76–Cl75–Ge46": 154, "Ge37–Ge46–Cl75": 18, "Cl75–H76–Ge37": 167, "Ge46–Ge37–H76": 20}, "imaginary_wavenumber_per_cm": 332, "bonded_neighbours_Å": {"Ge37": "H76 1.69, Ge52 2.41, Ge47 2.41, Ge28 2.53", "Ge46": "Br64 2.39, Br73 2.40, Cl75 2.48", "Cl75": "Ge46 2.48", "H76": "Ge37 1.69"}, "loewdin_charges_e": {"Ge37": -0.07, "Ge46": 0.44, "Cl75": -0.28, "H76": 0.07, "mean of all atoms": 0.03}, "gap_eV": {"r²SCAN+rVV10": 0.46, "HSE06-D3(BJ)": 0.74}, "dipole_e_Å": -1.56, "other_bonds_since_the_reactants": "Ge37–Br74 and Ge40–Ge46 parted"}, {"state": "the path's end", "is": "a minimum", "energy_eV": -1.7, "lengths_Å": {"Ge46–Cl75": 2.16, "Ge37–H76": 1.52, "Cl75–H76": 5.16, "Ge46–Ge37": 6.93}, "stiff_vibrations_per_cm": [2114], "bonded_neighbours_Å": {"Ge37": "H76 1.52, Ge28 2.40, Ge47 2.40, Ge52 2.43", "Ge46": "Cl75 2.16, Br64 2.32, Br73 2.32", "Cl75": "Ge46 2.16", "H76": "Ge37 1.52"}, "loewdin_charges_e": {"Ge37": 0.06, "Ge46": 0.64, "Cl75": -0.19, "H76": -0.03, "mean of all atoms": 0.03}, "moments_muB": {"cell": 0.0, "Ge46": -0.47, "Ge40": 0.4, "Br64": -0.18, "Br73": -0.18}, "gap_eV": {"r²SCAN+rVV10": 0.34, "HSE06-D3(BJ)": 0.69}, "dipole_e_Å": -0.72, "other_bonds_since_the_reactants": "Ge37–Br74 and Ge40–Ge46 parted"}]}, "structures": {"about": "Positions in Å of the reacting groups and the atoms that hold them, with the vacuum along +z. The minima and saddles are r²SCAN+rVV10's. The slab is periodic in its plane, so two bonded atoms may be printed a cell apart.", "the path's start": "Ge28 1.94 8.12 11.66; Ge37 2.37 7.88 14.05; Ge46 1.56 6.93 21.12; Ge47 2.05 10.19 14.78; Ge52 0.20 6.99 14.74; Br64 0.24 8.73 20.33; Br73 0.30 5.09 20.30; Cl75 3.22 6.97 18.79; H76 2.15 7.00 18.03", "the saddle": "Ge28 2.04 8.06 11.81; Ge37 2.06 8.04 14.35; Ge46 2.73 7.38 19.97; Ge47 1.94 10.38 14.86; Ge52 -0.03 6.99 14.88; Br64 0.95 8.96 20.15; Br73 1.46 5.35 20.12; Cl75 3.20 7.43 17.53; H76 2.76 7.61 15.83", "the path's end": "Ge28 1.95 8.12 11.51; Ge37 1.98 8.09 13.91; Ge46 1.86 6.87 20.72; Ge47 2.05 10.32 14.81; Ge52 0.07 6.88 14.80; Br64 0.66 8.82 20.35; Br73 0.49 5.04 20.37; Cl75 3.49 6.80 19.31; H76 3.32 7.43 14.19"}, "notes_on_the_results": {"doubts": ["The layer is crowded, with a Br of the reacting atom 3.31 Å from another atom's, and the energies include that strain or its relief.", "At the path's start Ge37–Ge46 parted already. No saddle was located for that, and one may lie higher.", "By the path's start, Ge40–Ge46 parted too. The equation doesn't show that, and the energies include it.", "By the path's end, Ge37–Br74 parted too. The equation doesn't show that, and the energies include it.", "A lower electronic state turned up at the path's end, and was relaxed there. The path itself was followed in a higher one.", "One of the potential's lowest adsorbed complexes reacted as DFT relaxed it, by this step or another, so there may be a way with no barrier.", "In the surface before the step Br74 lies 2.8 Å under Ge46, where it may not get directly from the gas."]}, "run_times": ["r²SCAN+rVV10 relaxation, with the learned potential PET-MAD choosing the steps, 12 runs (72 to 76 atoms): 64 to 1,350 s each on 16 vCPUs (AMD EPYC, Intel Xeon).", "r²SCAN+rVV10 single point, with a search for lower electronic states, 15 runs (72 to 76 atoms): 94 to 3,234 s each on 16 vCPUs (AMD EPYC, AMD EPYC 9755, Intel Xeon).", "search for the lowest product with the learned potential PET-MAD and D3(BJ), 3 runs (74 to 76 atoms): 361 to 413 s each on 16 vCPUs (AMD EPYC).", "r²SCAN+rVV10 relaxation of a molecule in the DFT code, with the learned potential PET-MAD choosing the steps, 2 runs (2 atoms): 9 to 11 s each on 8 vCPUs (AMD EPYC).", "r²SCAN+rVV10 single point of a molecule in the DFT code, with a search for lower electronic states, 2 runs (2 atoms): 12 to 14 s each on 8 vCPUs (AMD EPYC).", "relaxations with the learned potential PET-MAD and D3(BJ) (74 atoms): 257 s on 8 vCPUs (AMD EPYC).", "search for the step's paths with the learned potential PET-MAD and D3(BJ) (76 atoms): 3,777 s on 16 vCPUs (AMD EPYC).", "starts for a second search with the learned potential PET-MAD and D3(BJ) (76 atoms): 292 s on 8 vCPUs (AMD EPYC).", "searches for saddles and their ends with a learned potential, and not DFT (76 atoms): 58 s on one shared H100.", "r²SCAN+rVV10 search for saddles and their ends in the DFT code, with the learned potential PET-MAD choosing the steps (76 atoms): 1,424 s on 16 vCPUs (AMD EPYC).", "first guesses at the step's saddles with the learned potential PET-MAD and D3(BJ) (76 atoms): 340 s on 16 vCPUs (AMD EPYC).", "relaxations with a learned potential, and not DFT (76 atoms): 16 s on one shared H100.", "rev-vdW-DF2 single point of a molecule in the DFT code, with a search for lower electronic states (2 atoms): 8 s on 8 vCPUs (AMD EPYC).", "RPBE single point of a molecule in the DFT code, with a search for lower electronic states (2 atoms): 5 s on 8 vCPUs (AMD EPYC).", "HSE06-D3(BJ) single point of a molecule in the DFT code, with a search for lower electronic states (2 atoms): 11 s on 8 vCPUs (AMD EPYC).", "rev-vdW-DF2 single point, with a search for lower electronic states (74 atoms): 175 s on 16 vCPUs (AMD EPYC).", "RPBE single point, with a search for lower electronic states (74 atoms): 221 s on 16 vCPUs (Intel Xeon).", "HSE06-D3(BJ) single point, with a search for lower electronic states (74 atoms): 1,025 s on 16 vCPUs (Intel Xeon).", "rev-vdW-DF2 single points on 3 structures in the DFT code, with a search for lower electronic states (76 atoms): 909 s on 16 vCPUs (AMD EPYC).", "RPBE single points on 3 structures in the DFT code, with a search for lower electronic states (76 atoms): 1,032 s on 16 vCPUs (Intel Xeon).", "HSE06-D3(BJ) single points on 3 structures in the DFT code, with a search for lower electronic states (76 atoms): 92 s on one H100.", "r²SCAN+rVV10 force constants by finite differences in the DFT code, 4 runs (74 to 76 atoms): 672 to 5,590 s each on 16 vCPUs (AMD EPYC, Intel Xeon).", "r²SCAN+rVV10 force constants by finite differences in the DFT code (2 atoms): 21 s on 8 vCPUs (AMD EPYC)."]}